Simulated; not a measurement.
{"formula": "U3NiRu2Al3", "space_group": "P-62m", "property": "orbital make-up of the electronic states", "method": {"name": "r²SCAN, with Löwdin's projections of the states", "program": "our DFT code", "known_error": "In our tests on 61 crystals, our DFT code and VASP agreed within 0.05 eV on a centre and 1 point on a share nine times in ten, but another choice of orbitals often changes a share by 10 to 60% of itself, and typically moves a centre by 0.1 eV, or by 0.3 for an early metal's d and 0.7 for a metal's p."}, "notes": ["Our DFT code projects the states on free atoms' orbitals, made orthogonal by Löwdin's method, and our own script averages over energy, so counts and shares are approximate.", "A shell's centre is the mean energy of the middle 80% of its filled states, over all its element's atoms, and its marks are the means around their 10% and 90% points. Its count includes its share of the bonds, so a formally empty shell has one too.", "Energies are from the Fermi level, and states are counted down to −12 eV, or −17 for U 6d and Al 3p. A shell may have gaps between its marks, so its centre is a mean and needn't be a level. Weight in a distant band can pull a mark far out, and the centre too.", "In reality the 5f states of U are much changed by spin–orbit coupling and by correlation, which are left out, so their figures are only a rough guide.", "Densities of states are of both spins, and are converged to about 5%, except beside narrow peaks and in dips. Those at the Fermi level are averaged over about 0.1 eV, so beside a steep edge they take in its tail.", "The rest of the states lies in shells that aren't named, such as most elements' outer s, or in no orbital, as between the atoms. Most metals' empty p shells aren't projected on, so their neighbours' counts and shares take in part of that weight.", "The d shell of U is wide enough to take in part of the neighbours' states, so its weight in the filled states and at the Fermi level can be too high.", "The remaining notes are on the crystal's structure and ground state.", "A partly filled 5f shell has several states in r²SCAN, and a calculation can end in one that is up to 0.1 eV per atom above the lowest, with another gap and another ranking of the magnetic orders. In our tests, r²SCAN's volumes for metals with moments on uranium ran from 4% too small to 7% too large.", "DFT can miss strong correlation in the 5f bands of uranium, so the real states at the Fermi level may be quite different.", "r²SCAN can give a metal moments that are too large, or that the real one lacks, and can choose the wrong order."], "caution": "The crystal's structure or ground state is in some doubt; see the notes after the results.", "structure": {"cell": {"a": 6.878, "c": 3.985}, "sites": [["U", "3f", 0.4237, 0, 0], ["Ni", "1a", 0, 0, 0], ["Ru", "2d", "1/3", "2/3", 0.5], ["Al", "3g", 0.7706, 0, 0.5]], "relaxed_in": "r²SCAN", "starting_structure": "a calculated one from the Materials Project"}, "values": {"filled_shells": {"U 6d": {"electrons_per_atom": 2.9, "centre_eV": -2.74, "lower_mark_eV": -5.4, "upper_mark_eV": -0.5}, "U 5f": {"electrons_per_atom": 2.8, "centre_eV": -0.93, "lower_mark_eV": -2.7, "upper_mark_eV": -0.3}, "Ni 3d": {"electrons_per_atom": 8.8, "centre_eV": -2.36, "lower_mark_eV": -3.3, "upper_mark_eV": -1.5}, "Ru 4d": {"electrons_per_atom": 7.2, "centre_eV": -2.69, "lower_mark_eV": -4.1, "upper_mark_eV": -1.3}, "Al 3p": {"electrons_per_atom": 1.9, "centre_eV": -2.87, "lower_mark_eV": -6.0, "upper_mark_eV": -0.6}}, "states_at_the_fermi_level_per_eV_per_atom": 0.41, "mean_states_per_eV_per_atom_in_ranges_from_the_fermi_level": {"−1.5 to 0 eV": 1.01, "−0.3 to 0 eV": 0.74, "0 to 0.3 eV": 0.88, "0 to 1.5 eV": 1.56}, "shares_at_the_fermi_level_percent": {"U 5f": 52, "U 6d": 17, "Al 3p": 12, "Ru 4d": 10, "Ni 3d": 3, "the rest": 6}, "states_at_the_fermi_level_per_eV_per_atom_of_its_element": {"U 6d": 0.22, "U 5f": 0.65, "Ni 3d": 0.11, "Ru 4d": 0.18, "Al 3p": 0.15}}, "ground_state": {"method": "r²SCAN", "program": "our DFT code", "energy_above_hull_meV_per_atom": 47, "magnetic_order": "antiferromagnetic"}, "notes_on_the_results": {"notes": ["Within 1.5 eV of the Fermi level the density of states, per eV and atom and averaged over about 0.1 eV, is highest (2.84) at the upper end of that range. Within 1.5 eV of the Fermi level it is lowest (0.41) at the Fermi level.", "The remaining notes are on the crystal's structure and ground state.", "The ground state's moments on uranium are the spins alone, without the orbital moments that spin–orbit coupling brings. The real moments on uranium, and their order, may be quite different, and in many such metals they vanish.", "In its magnetic order, a distortion strains the crystal by up to 0.7% and shifts atoms by up to 0.06 Å, which is averaged out in the structure that is given."]}, "run_times": {"this_property": ["Our DFT code, r²SCAN single point with density of states (18 atoms, 180 k-points, 1,089-point k-mesh for the density of states, spin-polarised): 3.1 min on 16 vCPUs (AMD EPYC)."]}}